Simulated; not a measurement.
{"series": "A free film of a compound in the phase rock salt (Fm-3m) with (100) faces, 8 layers of cations thick, in a 2×2 cell, at its crystal's own lattice, with 2 × (H2O taken up) on each face of the cell", "what_changes": "the compound", "about": "These values are gathered from the members' own records, and the series may have further members that aren't given here. A pair of members is compared in the methods that have both. The methods disagree on it if two put it in opposite orders, each by more than any stated margin, and it's otherwise too close to tell if one is within that margin. Signs are counted likewise. A percentage is null where the mean size is within the margin. Agreement between methods doesn't show that they're right.", "quantities": [{"quantity": "the mean surface energy of its two faces, against free H2O at 0 K, in J/m²", "methods_and_checks": ["Single points, in VASP unless another code is named, on r²SCAN+rVV10 structures that the learned potential PET-MAD searched, at 0 K with static nuclei. One-shot HSE06 is HSE06's energy and levels on r²SCAN+rVV10's orbitals, without self-consistency. r²SCAN+rVV10's adsorption energies of water, with no vibrations, against 10 heats measured on oxides' powders: 39% off on average (our mark is 25%), and 10 are too large in size; the changes between them are 59% off (mark 50%), and 26 of 33 go the right way. This missed our marks. r²SCAN+rVV10's adsorption energies of water and ammonia, with no vibrations, against 6 from thermal desorption off single faces of TiO2 and MgO: 24% off on average (our mark is 25%), and 5 are too large in size; the changes between them are 40% off (mark 50%), and 6 of 6 go the right way. This met our marks. r²SCAN+rVV10's surface energies with water, against 7 measured on powders: 62% off on average (our mark is 25%), and 0 are too large in size; the changes between them are 92% off (mark 50%), and 13 of 17 go the right way. This missed our marks. A search with twice the effort, from another seed, found a lower form, by over 0.02 J/m², in 3 of 34 films with an ending or moved ions that keep their phase. The largest gain was 0.09 J/m², or 8% of their mean surface energy. The records give the forms so found, but a film with no such start may have missed as much."], "members": [{"member": "AlN", "note": "A film that we count as having left this phase is 0.12 J/m² lower in r²SCAN+rVV10. Any faces with which it leaves its phase are passed over, so its faces needn't be those that it has at other thicknesses.", "r²SCAN+rVV10": -0.547, "r²SCAN": -0.732, "PBEsol": -0.41, "LDA": -0.615, "one-shot HSE06": -0.528}, {"member": "GaN", "note": "A film that we count as having left this phase is 2.88 J/m² lower in r²SCAN+rVV10. Any faces with which it leaves its phase are passed over, so its faces needn't be those that it has at other thicknesses.", "r²SCAN+rVV10": -1.177, "r²SCAN": -1.425, "PBEsol": -1.262, "LDA": -1.422, "one-shot HSE06": -1.347}, {"member": "ZnO", "r²SCAN+rVV10": 0.383, "r²SCAN": 0.235, "PBEsol": 0.124, "LDA": 0.046, "one-shot HSE06": 0.234}, {"member": "MgO", "r²SCAN+rVV10": 0.536, "r²SCAN": 0.451, "PBEsol": 0.35, "LDA": 0.272, "one-shot HSE06": 0.472}], "agreement": {"margin": 0.02, "all methods": {"on_each_member's_sign": {"agree": 4, "disagree": 0}, "on_each_pair's_order": {"agree": 6, "disagree": 0}}, "r²SCAN against r²SCAN+rVV10": {"on_each_member's_sign": {"agree": 4, "disagree": 0}, "on_each_pair's_order": {"agree": 6, "disagree": 0}, "mean_difference": -0.166, "mean_absolute_difference_as_percent_of_the_mean_size": 25.2, "mean_absolute_difference_in_changes_between_members_as_percent_of_their_mean_size": 8.7}, "PBEsol against r²SCAN+rVV10": {"on_each_member's_sign": {"agree": 4, "disagree": 0}, "on_each_pair's_order": {"agree": 6, "disagree": 0}, "mean_difference": -0.0982, "mean_absolute_difference_as_percent_of_the_mean_size": 25.2, "mean_absolute_difference_in_changes_between_members_as_percent_of_their_mean_size": 21.2}, "LDA against r²SCAN+rVV10": {"on_each_member's_sign": {"agree": 4, "disagree": 0}, "on_each_pair's_order": {"agree": 6, "disagree": 0}, "mean_difference": -0.228, "mean_absolute_difference_as_percent_of_the_mean_size": 34.6, "mean_absolute_difference_in_changes_between_members_as_percent_of_their_mean_size": 13.6}, "one-shot HSE06 against r²SCAN+rVV10": {"on_each_member's_sign": {"agree": 4, "disagree": 0}, "on_each_pair's_order": {"agree": 6, "disagree": 0}, "mean_difference": -0.091, "mean_absolute_difference_as_percent_of_the_mean_size": 15.2, "mean_absolute_difference_in_changes_between_members_as_percent_of_their_mean_size": 10.7}}}, {"quantity": "the film's energy over the compound's usual crystal, against free H2O at 0 K, in meV per cation", "methods_and_checks": ["Single points, in VASP unless another code is named, on r²SCAN+rVV10 structures that the learned potential PET-MAD searched, at 0 K with static nuclei. One-shot HSE06 is HSE06's energy and levels on r²SCAN+rVV10's orbitals, without self-consistency. r²SCAN+rVV10's adsorption energies of water, with no vibrations, against 10 heats measured on oxides' powders: 39% off on average (our mark is 25%), and 10 are too large in size; the changes between them are 59% off (mark 50%), and 26 of 33 go the right way. This missed our marks. r²SCAN+rVV10's adsorption energies of water and ammonia, with no vibrations, against 6 from thermal desorption off single faces of TiO2 and MgO: 24% off on average (our mark is 25%), and 5 are too large in size; the changes between them are 40% off (mark 50%), and 6 of 6 go the right way. This met our marks. r²SCAN+rVV10's surface energies with water, against 7 measured on powders: 62% off on average (our mark is 25%), and 0 are too large in size; the changes between them are 92% off (mark 50%), and 13 of 17 go the right way. This missed our marks. A search with twice the effort, from another seed, found a lower form, by over 0.02 J/m², in 3 of 34 films with an ending or moved ions that keep their phase. The largest gain was 0.09 J/m², or 8% of their mean surface energy. The records give the forms so found, but a film with no such start may have missed as much."], "members": [{"member": "AlN", "note": "A film that we count as having left this phase is 0.12 J/m² lower in r²SCAN+rVV10. Any faces with which it leaves its phase are passed over, so its faces needn't be those that it has at other thicknesses.", "r²SCAN+rVV10": 219.8, "r²SCAN": 238.3, "PBEsol": 155.3, "LDA": 110.1, "one-shot HSE06": 247.5}, {"member": "GaN", "note": "A film that we count as having left this phase is 2.88 J/m² lower in r²SCAN+rVV10. Any faces with which it leaves its phase are passed over, so its faces needn't be those that it has at other thicknesses.", "r²SCAN+rVV10": 704.5, "r²SCAN": 731.6, "PBEsol": 698.1, "LDA": 675.2, "one-shot HSE06": 784.7}, {"member": "ZnO", "r²SCAN+rVV10": 202.2, "r²SCAN": 236.6, "PBEsol": 244.1, "LDA": 223.1, "one-shot HSE06": 289.7}, {"member": "MgO", "r²SCAN+rVV10": 73.3, "r²SCAN": 61.6, "PBEsol": 47.8, "LDA": 37.3, "one-shot HSE06": 64.6}], "agreement": {"margin": 3.0, "all methods": {"on_each_member's_sign": {"agree": 4, "disagree": 0}, "on_each_pair's_order": {"agree": 5, "disagree": 1}}, "r²SCAN against r²SCAN+rVV10": {"on_each_member's_sign": {"agree": 4, "disagree": 0}, "on_each_pair's_order": {"agree": 5, "disagree": 0, "too_close_to_tell": 1}, "mean_difference": 17.1, "mean_absolute_difference_as_percent_of_the_mean_size": 7.6, "mean_absolute_difference_in_changes_between_members_as_percent_of_their_mean_size": 7.7}, "PBEsol against r²SCAN+rVV10": {"on_each_member's_sign": {"agree": 4, "disagree": 0}, "on_each_pair's_order": {"agree": 5, "disagree": 1}, "mean_difference": -13.6, "mean_absolute_difference_as_percent_of_the_mean_size": 11.5, "mean_absolute_difference_in_changes_between_members_as_percent_of_their_mean_size": 17.7}, "LDA against r²SCAN+rVV10": {"on_each_member's_sign": {"agree": 4, "disagree": 0}, "on_each_pair's_order": {"agree": 5, "disagree": 1}, "mean_difference": -38.5, "mean_absolute_difference_as_percent_of_the_mean_size": 16.3, "mean_absolute_difference_in_changes_between_members_as_percent_of_their_mean_size": 20.9}, "one-shot HSE06 against r²SCAN+rVV10": {"on_each_member's_sign": {"agree": 4, "disagree": 0}, "on_each_pair's_order": {"agree": 5, "disagree": 1}, "mean_difference": 46.7, "mean_absolute_difference_as_percent_of_the_mean_size": 17.0, "mean_absolute_difference_in_changes_between_members_as_percent_of_their_mean_size": 17.8}}}, {"quantity": "the film's gap, in eV", "methods_and_checks": ["Single points, in VASP unless another code is named, on r²SCAN+rVV10 structures that the learned potential PET-MAD searched, at 0 K with static nuclei. One-shot HSE06 is HSE06's energy and levels on r²SCAN+rVV10's orbitals, without self-consistency. The crystals' ionisation energies in HSE06, one-shot or self-consistent, against 9 from photoemission on oxides and GaN: 7% off on average (our mark is 10%), and 3 are too large in size; the changes between them are 71% off (mark 50%), and 24 of 27 go the right way. This missed our marks. A search with twice the effort, from another seed, found a lower form, by over 0.02 J/m², in 3 of 34 films with an ending or moved ions that keep their phase. The largest gain was 0.09 J/m², or 8% of their mean surface energy. The records give the forms so found, but a film with no such start may have missed as much. With hydrogen on the faces, the levels depend on which of several nearly tied arrangements is lowest. In 33 of our first 94 watered films with several forms, those within 0.1 eV of each other differed by over 0.5 eV in the vacuum's step, and by up to 1.9 eV, or 30% of an ionisation energy. One-shot gaps are wider than self-consistent ones by 10% in TiO2, 32% in CeO2, and within 5% of them in our other compounds that had both."], "members": [{"member": "AlN", "note": "A film that we count as having left this phase is 0.12 J/m² lower in r²SCAN+rVV10. Any faces with which it leaves its phase are passed over, so its faces needn't be those that it has at other thicknesses.", "r²SCAN+rVV10": 0.77, "one-shot HSE06": 1.31}, {"member": "GaN", "note": "A film that we count as having left this phase is 2.88 J/m² lower in r²SCAN+rVV10. Any faces with which it leaves its phase are passed over, so its faces needn't be those that it has at other thicknesses.", "r²SCAN+rVV10": 0.69, "one-shot HSE06": 1.22}, {"member": "ZnO", "r²SCAN+rVV10": 1.65, "one-shot HSE06": 2.87}, {"member": "MgO", "r²SCAN+rVV10": 4.22, "one-shot HSE06": 5.13}], "agreement": {"margin": 0.05, "one-shot HSE06 against r²SCAN+rVV10": {"on_each_member's_sign": {"agree": 4, "disagree": 0}, "on_each_pair's_order": {"agree": 6, "disagree": 0}, "mean_difference": 0.8, "mean_absolute_difference_as_percent_of_the_mean_size": 43.7, "mean_absolute_difference_in_changes_between_members_as_percent_of_their_mean_size": 21.3}}}, {"quantity": "the crystal's ionisation energy through the film's faces, as their mean, in eV", "methods_and_checks": ["Single points, in VASP unless another code is named, on r²SCAN+rVV10 structures that the learned potential PET-MAD searched, at 0 K with static nuclei. One-shot HSE06 is HSE06's energy and levels on r²SCAN+rVV10's orbitals, without self-consistency. The crystals' ionisation energies in HSE06, one-shot or self-consistent, against 9 from photoemission on oxides and GaN: 7% off on average (our mark is 10%), and 3 are too large in size; the changes between them are 71% off (mark 50%), and 24 of 27 go the right way. This missed our marks. A search with twice the effort, from another seed, found a lower form, by over 0.02 J/m², in 3 of 34 films with an ending or moved ions that keep their phase. The largest gain was 0.09 J/m², or 8% of their mean surface energy. The records give the forms so found, but a film with no such start may have missed as much. With hydrogen on the faces, the levels depend on which of several nearly tied arrangements is lowest. In 33 of our first 94 watered films with several forms, those within 0.1 eV of each other differed by over 0.5 eV in the vacuum's step, and by up to 1.9 eV, or 30% of an ionisation energy. One-shot gaps are wider than self-consistent ones by 10% in TiO2, 32% in CeO2, and within 5% of them in our other compounds that had both."], "members": [{"member": "AlN", "note": "A film that we count as having left this phase is 0.12 J/m² lower in r²SCAN+rVV10. Any faces with which it leaves its phase are passed over, so its faces needn't be those that it has at other thicknesses.", "r²SCAN+rVV10": 1.31, "one-shot HSE06": 1.87}, {"member": "GaN", "note": "A film that we count as having left this phase is 2.88 J/m² lower in r²SCAN+rVV10. Any faces with which it leaves its phase are passed over, so its faces needn't be those that it has at other thicknesses.", "r²SCAN+rVV10": 1.49, "one-shot HSE06": 1.96}, {"member": "ZnO", "r²SCAN+rVV10": 5.17, "one-shot HSE06": 6.18}, {"member": "MgO", "r²SCAN+rVV10": 5.64, "one-shot HSE06": 6.42}], "agreement": {"margin": 0.05, "one-shot HSE06 against r²SCAN+rVV10": {"on_each_member's_sign": {"agree": 4, "disagree": 0}, "on_each_pair's_order": {"agree": 6, "disagree": 0}, "mean_difference": 0.705, "mean_absolute_difference_as_percent_of_the_mean_size": 20.7, "mean_absolute_difference_in_changes_between_members_as_percent_of_their_mean_size": 11.0}}}, {"quantity": "the energy of the change from the bare film, against free H2O at 0 K, in eV for each (H2O taken up)", "methods_and_checks": ["Single points, in VASP unless another code is named, on r²SCAN+rVV10 structures that the learned potential PET-MAD searched, at 0 K with static nuclei. One-shot HSE06 is HSE06's energy and levels on r²SCAN+rVV10's orbitals, without self-consistency. r²SCAN+rVV10's adsorption energies of water, with no vibrations, against 10 heats measured on oxides' powders: 39% off on average (our mark is 25%), and 10 are too large in size; the changes between them are 59% off (mark 50%), and 26 of 33 go the right way. This missed our marks. r²SCAN+rVV10's adsorption energies of water and ammonia, with no vibrations, against 6 from thermal desorption off single faces of TiO2 and MgO: 24% off on average (our mark is 25%), and 5 are too large in size; the changes between them are 40% off (mark 50%), and 6 of 6 go the right way. This met our marks. r²SCAN+rVV10's surface energies with water, against 7 measured on powders: 62% off on average (our mark is 25%), and 0 are too large in size; the changes between them are 92% off (mark 50%), and 13 of 17 go the right way. This missed our marks. A search with twice the effort, from another seed, found a lower form, by over 0.02 J/m², in 3 of 34 films with an ending or moved ions that keep their phase. The largest gain was 0.09 J/m², or 8% of their mean surface energy. The records give the forms so found, but a film with no such start may have missed as much."], "members": [{"member": "AlN", "note": "A film that we count as having left this phase is 0.12 J/m² lower in r²SCAN+rVV10. Any faces with which it leaves its phase are passed over, so its faces needn't be those that it has at other thicknesses.", "r²SCAN+rVV10": -2.392, "r²SCAN": -2.303, "PBEsol": -1.948, "LDA": -2.355, "one-shot HSE06": -2.043}, {"member": "GaN", "note": "A film that we count as having left this phase is 2.88 J/m² lower in r²SCAN+rVV10. Any faces with which it leaves its phase are passed over, so its faces needn't be those that it has at other thicknesses.", "r²SCAN+rVV10": -2.863, "r²SCAN": -2.796, "PBEsol": -2.563, "LDA": -2.968, "one-shot HSE06": -2.633}, {"member": "ZnO", "r²SCAN+rVV10": -0.793, "r²SCAN": -0.666, "PBEsol": -0.693, "LDA": -1.044, "one-shot HSE06": -0.479}, {"member": "MgO", "r²SCAN+rVV10": -0.818, "r²SCAN": -0.707, "PBEsol": -0.712, "LDA": -1.008, "one-shot HSE06": -0.556}], "agreement": {"margin": 0.03, "all methods": {"on_each_member's_sign": {"agree": 4, "disagree": 0}, "on_each_pair's_order": {"agree": 5, "disagree": 1}}, "r²SCAN against r²SCAN+rVV10": {"on_each_member's_sign": {"agree": 4, "disagree": 0}, "on_each_pair's_order": {"agree": 5, "disagree": 0, "too_close_to_tell": 1}, "mean_difference": 0.0985, "mean_absolute_difference_as_percent_of_the_mean_size": 5.7, "mean_absolute_difference_in_changes_between_members_as_percent_of_their_mean_size": 2.6}, "PBEsol against r²SCAN+rVV10": {"on_each_member's_sign": {"agree": 4, "disagree": 0}, "on_each_pair's_order": {"agree": 5, "disagree": 0, "too_close_to_tell": 1}, "mean_difference": 0.237, "mean_absolute_difference_as_percent_of_the_mean_size": 13.8, "mean_absolute_difference_in_changes_between_members_as_percent_of_their_mean_size": 15.8}, "LDA against r²SCAN+rVV10": {"on_each_member's_sign": {"agree": 4, "disagree": 0}, "on_each_pair's_order": {"agree": 5, "disagree": 0, "too_close_to_tell": 1}, "mean_difference": -0.127, "mean_absolute_difference_as_percent_of_the_mean_size": 8.5, "mean_absolute_difference_in_changes_between_members_as_percent_of_their_mean_size": 12.2}, "one-shot HSE06 against r²SCAN+rVV10": {"on_each_member's_sign": {"agree": 4, "disagree": 0}, "on_each_pair's_order": {"agree": 5, "disagree": 0, "too_close_to_tell": 1}, "mean_difference": 0.289, "mean_absolute_difference_as_percent_of_the_mean_size": 16.8, "mean_absolute_difference_in_changes_between_members_as_percent_of_their_mean_size": 5.3}}}, {"quantity": "the mean surface stress, in N/m", "methods_and_checks": ["Single points, in VASP unless another code is named, on r²SCAN+rVV10 structures that the learned potential PET-MAD searched, at 0 K with static nuclei. One-shot HSE06 is HSE06's energy and levels on r²SCAN+rVV10's orbitals, without self-consistency. It hasn't been checked against measurements. A search with twice the effort, from another seed, found a lower form, by over 0.02 J/m², in 3 of 34 films with an ending or moved ions that keep their phase. The largest gain was 0.09 J/m², or 8% of their mean surface energy. The records give the forms so found, but a film with no such start may have missed as much."], "members": [{"member": "AlN", "note": "A film that we count as having left this phase is 0.12 J/m² lower in r²SCAN+rVV10. Any faces with which it leaves its phase are passed over, so its faces needn't be those that it has at other thicknesses.", "r²SCAN+rVV10": -1.57}, {"member": "GaN", "note": "A film that we count as having left this phase is 2.88 J/m² lower in r²SCAN+rVV10. Any faces with which it leaves its phase are passed over, so its faces needn't be those that it has at other thicknesses.", "r²SCAN+rVV10": -0.72}, {"member": "ZnO", "r²SCAN+rVV10": 1.77}, {"member": "MgO", "r²SCAN+rVV10": 2.46}]}]}